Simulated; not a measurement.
{"title": "SiH₂(g) → SiH₂*, at two neighbouring atoms of a step's edge (bare Si and bare Si) on otherwise H-covered Si(001)-2×1 with unrebonded SB steps", "sort": "addition to dangling bonds", "process": "epitaxy on Si from the vapour, or its doping, pretreatment or contamination", "equation": "SiH₂(g) → SiH₂*", "surface": "H-covered Si(001)-2×1 with unrebonded SB steps: a strip of the top layer, three dimers long, that repeats every eight surface spacings. The steps cross its dimer rows, and each atom of their edges keeps a dangling bond. Each dangling bond bears H, except at the reacting site. The site is two neighbouring atoms of a step's edge (Si and Si), which are bare. What it costs to uncover a site isn't counted. In the equation, * marks a group on the surface.", "molecules": ["silylene"], "series": [{"series": "addition to dangling bonds, as the face changes (reaction: SiH₂(g) → SiH₂*; crystal: Si; cover of the other sites: H)", "what_changes": "the face", "here": "(001)-2×1 with unrebonded SB steps, at two neighbouring atoms of a step's edge (bare Si and bare Si)"}, {"series": "addition to dangling bonds, as the reaction changes (crystal: Si; face: (001)-2×1 with unrebonded SB steps; cover of the other sites: H; at two neighbouring atoms of a step's edge (bare Si and bare Si))", "what_changes": "the reaction", "here": "SiH₂(g) → SiH₂*"}], "method": {"slab": "The slab has 7 atomic layers, and was built at the bulk's r²SCAN+rVV10 lattice constants. Its lowest two layers are held, as is the underside's ending of H. The top's reconstruction and cover were chosen, and weren't tested against others. For this record DFT relaxed all but the 128 held atoms of the slab's 302 (Si₂₀₄H₉₈), in a periodic cell of 15.37 by 30.75 Å at 90° (4.73 nm²) that is 25 Å high.", "dft": "Plane-wave PAW DFT in our DFT code, with a cutoff of 510 eV (around which the plane waves fade out), the single k-point (0.25, 0.25), Gaussian smearing of 0.02 eV and a dipole correction. Each gas is one molecule in a box, at the same cutoff. Structures were converged on r²SCAN+rVV10's own forces, to 0.03 eV/Å unless a doubt says otherwise, by our optimiser, in which a learned potential only chooses the next point. Each energy is then a single point with a search for lower electronic states, magnetic ones included. The values in HSE06-D3(BJ), rev-vdW-DF2 and RPBE are such single points on r²SCAN+rVV10's structures, and not those methods' own minima or saddles. RPBE has no dispersion term, so can put a state that dispersion binds, as it does a large adsorbed molecule, far too high.", "search": "Paths were searched with the potential PET-MAD (PET-MAD-S 1.6, learned from r²SCAN without spin), with D3(BJ) added. From 1 choice of reacting atoms it relaxed 95 poses with the bonds half made, tried to climb from 2 of them to saddles, and drove the bonds from 10 other starts, and found 10 paths, repeats included. DFT puts this surface lowest with parallel spins on its two bare atoms, but the potential knows no spin and searched on the closed shell's structure, so a radical's route could have been missed. 2 of the lowest paths were then tried in DFT. The record gives one that runs downhill from the gas if there is one, and otherwise the lowest, preferring those without side reactions. Each saddle has a negative curvature in DFT, and was followed down on both sides. A lower path, or another reaction altogether, may exist. Any barrier between the gas and the path's start wasn't searched for in DFT.", "zero_point_terms": "They are harmonic, from the vibrations of 12 atoms at and around the reacting bonds, with all the others held. Each is for r²SCAN+rVV10's own states, and needn't suit a method whose value is between others.", "warnings": "The optimiser's points go through the program's interface for dynamics, which can warn of a trajectory's energy whenever the search jumps to an unrelated structure. A real change of electronic state at a given structure shows against its single point, and is then listed as a doubt."}, "known_errors": ["This sort of step missed our check against measurements. Against the measured activation energy of acetylene's sticking on Si(001), with zero-point terms added and the lowest of our mechanisms, r²SCAN+rVV10 was 0.50 eV too low (311% of its size). On the same structures the error was 0.48 eV (302%) in HSE06-D3(BJ), 0.41 eV (255%) in rev-vdW-DF2, 0.01 eV (6%) in RPBE. An apparent activation energy of sticking is only a rough measure of the saddle's energy from the gas.", "In 94 random steps of this kind, a second search with two to four times the tries found a path more than 0.1 eV lower, or one with no barrier, in 6, where barriers averaged 1.0 eV. Six slower ones hadn't ended, and neither search can find a mechanism that wasn't among its routes.", "On our structures, mostly of non-metals, VASP's single points repeated 133 of r²SCAN+rVV10's barriers to 0.008 eV on average (1% of their mean size), and 159 reaction energies to 0.012 eV (1%). A finer k-mesh moved such values by under 0.01 eV on average (under 1%), and by 0.17 eV at most.", "Energies are electronic ones, extrapolated to no smearing, with no zero-point, thermal or entropy terms and no spin–orbit coupling. They hold for this slab and coverage, and the slab's size wasn't varied for this case."], "doubts": ["Some of these results are doubtful; see the notes after them."], "reacting_bonds": {"site_and_mechanism": "the Si atom bridges the two sites", "bonds_to_form": ["Si303–Si27", "Si303–Si28"]}, "outcome": "One saddle was found on the path.", "values": [{"quantity": "barrier", "definition": "The energy of the saddle less that of the path's start.", "eV": {"r²SCAN+rVV10": 0.08, "HSE06-D3(BJ)": 0.07, "rev-vdW-DF2": 0.02, "RPBE": 0.06}, "agreement": "The slab's 3 methods with dispersion span 0.06 eV.", "zero_point_term_to_add_eV": {"r²SCAN+rVV10": -0.03}}, {"quantity": "saddle's energy from the gas", "definition": "The energy of the saddle less that of the reactants apart. It's negative where the saddle lies below the gas's level.", "eV": {"r²SCAN+rVV10": -2.65, "HSE06-D3(BJ)": -2.75, "rev-vdW-DF2": -2.5, "RPBE": -1.97}, "agreement": "The slab's 3 methods with dispersion agree on the sign, and span 0.25 eV, or 9% of r²SCAN+rVV10's value. RPBE, without dispersion, has the same sign as r²SCAN+rVV10.", "zero_point_term_to_add_eV": {"r²SCAN+rVV10": 0.11}}, {"quantity": "reverse barrier", "definition": "The energy of the saddle less that of the path's end.", "eV": {"r²SCAN+rVV10": 1.32, "HSE06-D3(BJ)": 1.32, "rev-vdW-DF2": 1.3, "RPBE": 1.32}, "agreement": "The slab's 3 methods with dispersion span 0.02 eV, or 2% of r²SCAN+rVV10's value.", "zero_point_term_to_add_eV": {"r²SCAN+rVV10": -0.06}}, {"quantity": "adsorption energy, with a bond of the step's already formed", "definition": "The energy of the path's start less that of the reactants apart. In that state Si27–Si303 formed already, so the step has begun. Only places near the reacting sites were searched.", "eV": {"r²SCAN+rVV10": -2.73, "HSE06-D3(BJ)": -2.82, "rev-vdW-DF2": -2.52, "RPBE": -2.03}, "agreement": "The slab's 3 methods with dispersion agree on the sign, and span 0.30 eV, or 11% of r²SCAN+rVV10's value. RPBE, without dispersion, has the same sign as r²SCAN+rVV10.", "zero_point_term_to_add_eV": {"r²SCAN+rVV10": 0.14}}, {"quantity": "reaction energy", "definition": "The energy of the path's end less that of the reactants apart. It's negative where the step releases energy. The product is the minimum in which this path ends, and may not be the lowest.", "eV": {"r²SCAN+rVV10": -3.97, "HSE06-D3(BJ)": -4.07, "rev-vdW-DF2": -3.8, "RPBE": -3.29}, "agreement": "The slab's 3 methods with dispersion agree on the sign, and span 0.27 eV, or 7% of r²SCAN+rVV10's value. RPBE, without dispersion, has the same sign as r²SCAN+rVV10.", "zero_point_term_to_add_eV": {"r²SCAN+rVV10": 0.17}}], "rate_constants": {"about": "log₁₀ of rates in s⁻¹ over one saddle at one site, by harmonic transition-state theory. Each takes its method's energies, and r²SCAN+rVV10's quantum vibrations of the atoms that the zero-point terms cover, with those under 50 cm⁻¹ raised to that. The spread is that of the methods with dispersion. It isn't the whole error, since tunnelling, other paths, anharmonic motion and the other atoms' entropy are left out. None is given where a barrier is too low for the theory, or from a molecule that the method binds by under 3kT. They haven't been checked against measurements, and aren't rates of growth or etching.", "tables": [{"of": "Backwards from the path's end over the saddle.", "rates": [{"celsius": 400, "log10_per_second": {"r²SCAN+rVV10": 4.1, "HSE06-D3(BJ)": 4.1, "rev-vdW-DF2": 4.2, "RPBE": 4.1}, "spread_in_decades": 0.1}, {"celsius": 600, "log10_per_second": {"r²SCAN+rVV10": 6.3, "HSE06-D3(BJ)": 6.3, "rev-vdW-DF2": 6.4, "RPBE": 6.3}, "spread_in_decades": 0.1}, {"celsius": 800, "log10_per_second": {"r²SCAN+rVV10": 7.7, "HSE06-D3(BJ)": 7.7, "rev-vdW-DF2": 7.8, "RPBE": 7.7}, "spread_in_decades": 0.1}, {"celsius": 1000, "log10_per_second": {"r²SCAN+rVV10": 8.7, "HSE06-D3(BJ)": 8.7, "rev-vdW-DF2": 8.8, "RPBE": 8.7}, "spread_in_decades": 0.1}]}]}, "notes": ["In the potential, 9 of the 10 paths that were found reached the product with no saddle."], "states": {"about": "All of these are r²SCAN+rVV10's, unless a key names another method. An atom's number is its place in the cell, and a bonded neighbour is any atom within about 1.3 times the sum of the covalent radii, which at a saddle can be a mere contact. Energies count from the surface before the step, with any arriving gas far away. An imaginary wavenumber is from DFT's curvature along a direction that the optimiser's model gave, so its size is a lower limit. Stiff vibrations are the harmonic ones above 1300 cm⁻¹, of the atoms around the reacting bonds alone. Bader's charges are left out where their basins were doubtful, and on a slab with covalent bonds between like atoms, where their signs can mislead. Löwdin's are on another scale, and are too positive by the electrons that their orbitals miss, as their mean shows. Atoms' moments are Hirshfeld's. A slab's gap and edges are those of the whole thin slab at its k-points, surface states and underside included, so they aren't the material's own. Those points omit Γ, so they can overstate even the slab's gap, and serve only to compare states. Where a molecule has no bound empty level, its LUMO is a state of its box. The dipole is the whole cell's, and is positive where its positive end is on top.", "in_order": [{"state": "the surface before the step", "is": "a minimum", "stiff_vibrations_per_cm": [2158, 2165], "bonded_neighbours_Å": {"Si27": "Si59 2.32, Si3 2.34, Si58 2.35", "Si28": "Si59 2.32, Si4 2.34, Si60 2.35"}, "loewdin_charges_e": {"Si27": 0.01, "Si28": 0.01, "mean of all atoms": 0.04}, "moments_muB": {"cell": -2.0, "Si27": -0.59, "Si28": -0.59}, "gap_eV": {"r²SCAN+rVV10": 1.11, "HSE06-D3(BJ)": 1.45}, "band_edges_from_the_vacuum_eV": {"r²SCAN+rVV10": {"highest_filled": -5.06, "lowest_empty": -3.95}, "HSE06-D3(BJ)": {"highest_filled": -5.25, "lowest_empty": -3.8}}, "dipole_e_Å": 0.43}, {"state": "the arriving gas", "is": "a molecule of SiH₂", "stiff_vibrations_per_cm": [2040, 2044], "bonded_neighbours_Å": {"Si303": "H305 1.52, H304 1.52"}, "loewdin_charges_e": {"Si303": 0.29, "mean of all atoms": 0.05}, "homo_lumo_gap_eV": {"r²SCAN+rVV10": 2.58, "HSE06-D3(BJ)": 3.01}}, {"state": "the path's start", "is": "a minimum", "energy_eV": -2.73, "lengths_Å": {"Si303–Si27": 2.31, "Si303–Si28": 4.34}, "stiff_vibrations_per_cm": [2158, 2163, 2166, 2186], "bonded_neighbours_Å": {"Si27": "Si303 2.31, Si59 2.34, Si58 2.36, Si3 2.36", "Si28": "Si59 2.33, Si4 2.34, Si60 2.35", "Si303": "H304 1.49, H305 1.49, Si27 2.31, Si23 2.89"}, "loewdin_charges_e": {"Si27": 0.01, "Si28": 0.01, "Si303": 0.26, "mean of all atoms": 0.04}, "moments_muB": {"cell": 0.0, "Si28": -0.56, "Si303": 0.43}, "gap_eV": {"r²SCAN+rVV10": 0.9, "HSE06-D3(BJ)": 1.21}, "dipole_e_Å": 0.42, "other_bonds_since_the_reactants": "Si23–Si303 formed"}, {"state": "the saddle", "is": "a saddle", "energy_eV": -2.65, "lengths_Å": {"Si303–Si27": 2.3, "Si303–Si28": 3.7}, "imaginary_wavenumber_per_cm": 106, "stiff_vibrations_per_cm": [2157, 2164, 2195, 2228], "bonded_neighbours_Å": {"Si27": "Si303 2.30, Si59 2.33, Si3 2.35, Si58 2.38", "Si28": "Si59 2.32, Si4 2.34, Si60 2.37", "Si303": "H305 1.48, H304 1.49, Si27 2.30"}, "loewdin_charges_e": {"Si27": 0.01, "Si28": -0.01, "Si303": 0.26, "mean of all atoms": 0.04}, "moments_muB": {"cell": 0.0, "Si303": 0.5, "Si28": -0.48}, "gap_eV": {"r²SCAN+rVV10": 1.05, "HSE06-D3(BJ)": 1.32}, "dipole_e_Å": 0.45}, {"state": "the path's end", "is": "a minimum", "energy_eV": -3.97, "lengths_Å": {"Si303–Si27": 2.41, "Si303–Si28": 2.41}, "stiff_vibrations_per_cm": [2153, 2156, 2161, 2249], "bonded_neighbours_Å": {"Si27": "Si59 2.33, Si3 2.34, Si303 2.41, Si58 2.43", "Si28": "Si59 2.33, Si4 2.34, Si303 2.41, Si60 2.43", "Si303": "H305 1.48, H304 1.49, Si28 2.41, Si27 2.41"}, "loewdin_charges_e": {"Si27": -0.02, "Si28": -0.02, "Si303": 0.34, "mean of all atoms": 0.04}, "gap_eV": {"r²SCAN+rVV10": 1.96, "HSE06-D3(BJ)": 2.42}, "dipole_e_Å": 0.43}]}, "structures": {"about": "Positions in Å of the reacting groups and the atoms that hold them, with the vacuum along +z. The slab is periodic in its plane, so two bonded atoms may be printed a cell apart. The minima and saddles are r²SCAN+rVV10's.", "the path's start": "Si3 8.40 15.39 15.00; Si4 10.81 15.39 15.01; Si23 7.69 8.90 13.64; Si27 7.76 13.50 13.75; Si28 11.45 13.53 13.74; Si58 5.76 13.49 12.48; Si59 9.61 13.40 12.32; Si60 13.45 13.47 12.50; Si303 7.81 11.49 14.91; H304 6.70 11.36 15.89; H305 9.11 11.28 15.61", "the saddle": "Si3 8.41 15.44 14.99; Si4 10.81 15.41 15.01; Si23 7.68 8.84 13.61; Si27 7.81 13.53 13.75; Si28 11.42 13.51 13.79; Si58 5.77 13.46 12.52; Si59 9.63 13.43 12.30; Si60 13.43 13.47 12.53; Si303 8.42 11.86 15.20; H304 8.14 12.02 16.65; H305 9.71 11.16 14.96", "the path's end": "Si3 8.41 15.46 14.97; Si4 10.81 15.47 14.97; Si23 7.68 8.86 13.61; Si27 7.93 13.49 13.81; Si28 11.29 13.49 13.81; Si58 5.83 13.40 12.59; Si59 9.61 13.53 12.20; Si60 13.39 13.40 12.59; Si303 9.61 12.24 14.99; H304 9.61 12.44 16.47; H305 9.61 10.78 14.74"}, "notes_on_the_results": {"doubts": ["One of the potential's lowest adsorbed complexes reacted as DFT relaxed it, by this step or another, so there may be a way with no barrier, or a deeper well before the saddle.", "The total spin changes between the reactants apart and the path's start. The crossing between the spin states wasn't calculated, and may lie higher or slow the step.", "The single point of the arriving gas has a force of 0.24 eV/Å, where the run that made its structure had 0.01.", "The program warned of the electronic state or energy of the path's start (changed spin)."]}, "run_times": ["relaxations with the learned potential PET-MAD and D3(BJ) (302 atoms): 51 s on 8 vCPUs (AMD EPYC).", "r²SCAN+rVV10 relaxation in our DFT code, with the learned potential PET-MAD choosing the steps, 3 runs (302 to 305 atoms): 612 to 1,883 s each on 16 vCPUs (AMD EPYC, Intel Xeon).", "a run of our DFT code that needed more memory, 15 runs (302 to 305 atoms): 160 to 1,300 s each on 16 vCPUs (AMD EPYC, Intel Xeon).", "r²SCAN+rVV10 single point in our DFT code, with a search for lower electronic states, 7 runs (302 to 305 atoms): 296 to 595 s each on 32 vCPUs (AMD EPYC).", "r²SCAN+rVV10 single point in our DFT code, with a search for lower electronic states (302 atoms): 1,069 s on 16 vCPUs (AMD EPYC).", "search for the step's paths with the learned potential PET-MAD and D3(BJ) (305 atoms): 2,081 s on 16 vCPUs (AMD EPYC).", "r²SCAN+rVV10 relaxation in our DFT code, with the learned potential PET-MAD choosing the steps, 2 runs (302 to 305 atoms): 663 to 1,187 s each on 32 vCPUs (Intel Xeon).", "r²SCAN+rVV10 relaxation of a molecule in our DFT code, with the learned potential PET-MAD choosing the steps (3 atoms): 16 s on 8 vCPUs (AMD EPYC).", "r²SCAN+rVV10 single point of a molecule in our DFT code, with a search for lower electronic states (3 atoms): 55 s on 8 vCPUs (AMD EPYC).", "r²SCAN+rVV10 search for saddles and their ends in our DFT code, with the learned potential PET-MAD choosing the steps (305 atoms): 14,342 s on 32 vCPUs (AMD EPYC).", "rev-vdW-DF2 single point of a molecule in our DFT code, with a search for lower electronic states (3 atoms): 14 s on 8 vCPUs (AMD EPYC).", "RPBE single point of a molecule in our DFT code, with a search for lower electronic states (3 atoms): 8 s on 8 vCPUs (AMD EPYC).", "HSE06-D3(BJ) single point of a molecule in our DFT code, with a search for lower electronic states (3 atoms): 20 s on 8 vCPUs (AMD EPYC).", "rev-vdW-DF2 single point in our DFT code, with a search for lower electronic states (302 atoms): 524 s on 32 vCPUs (AMD EPYC).", "RPBE single point in our DFT code, with a search for lower electronic states (302 atoms): 738 s on 16 vCPUs (AMD EPYC).", "HSE06-D3(BJ) single point in our DFT code, with a search for lower electronic states (302 atoms): 44 s on one H200.", "rev-vdW-DF2 single points on 3 structures in our DFT code, with a search for lower electronic states (305 atoms): 951 s on 32 vCPUs (AMD EPYC).", "RPBE single points on 3 structures in our DFT code, with a search for lower electronic states (305 atoms): 1,700 s on 16 vCPUs (Intel Xeon).", "HSE06-D3(BJ) single points on 3 structures in our DFT code, with a search for lower electronic states (305 atoms): 141 s on one H200.", "r²SCAN+rVV10 force constants by finite differences in our DFT code (305 atoms): 2,988 s on 16 vCPUs (AMD EPYC).", "r²SCAN+rVV10 force constants by finite differences in our DFT code (3 atoms): 43 s on 8 vCPUs (AMD EPYC).", "r²SCAN+rVV10 force constants by finite differences in our DFT code, 3 runs (302 to 305 atoms): 2,759 to 5,001 s each on 32 vCPUs (AMD EPYC, Intel Xeon)."]}